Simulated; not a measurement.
{"formula": "Rb3AgMn2Br8", "space_group": "P-3m1", "property": "relaxed structure and formation energy", "method": {"name": "r²SCAN+U+rVV10 (U = 1.7 eV on Mn)", "program": "dft", "known_error": "On oxides and halides with a U in our tests, it missed measured formation enthalpies by 0.03 eV per atom and volumes by 2% on average. Its competing phases and elements may have used any of our builds. Put on one zero, their energies agreed within 0.13 meV per atom in nine of ten, but about one magnetic run in fifty ended in another state."}, "notes": ["A learned potential took the relaxation's first steps, and DFT finished it. No distortion of lower symmetry was looked for, except any that an order of spins or orbitals brings, so the crystal may be unstable against one.", "The hull is built from a list of measured and predicted phases of these elements, in the same method. Most of those were relaxed by a learned potential and then loosely by DFT, which in a few left the potential's cell as it was.", "The energies of the metals with a U, and of O₂, F₂ and Cl₂, each have a shift that is fitted to measured formation enthalpies.", "A label such as Rb1 counts that element's sites, in the structure's order.", "The formation energy is relative to bcc Rb, fcc Ag, Mn's fitted energy and solid Br₂.", "Our list of phases has no other structure of this formula, so none was compared.", "Its gap is called direct or indirect in the zone of the magnetic cell, which is twice as large as the crystal's primitive cell and folds its bands.", "In our tests on five chlorides and bromides, the gap in r²SCAN with a U was up to 1.5 eV too narrow.", "r²SCAN+U+rVV10 can choose the wrong magnetic order, or give one to a crystal that really has none."], "values": {"formation_energy_eV_per_atom": -1.416, "energy_above_hull_meV_per_atom": 64, "band_gap_eV": 2.97, "gap_is_direct": false, "least_direct_gap_eV": 2.99, "density_g_per_cm3": 3.84, "volume_Å3_per_atom": 34.37, "magnetic_order": "antiferromagnetic", "kind_of_order_is_decided_in_this_method": true, "net_moment_μB_per_formula_unit": 0.0, "dimensions_of_bonding": 3, "is_polar": false, "nearest_neighbours_Å": {"Mn–Br": 2.44, "Ag–Br": 2.81, "Rb–Br": 3.25}, "neighbours": {"Rb1": "12 Br (6 at 3.69 and 6 at 4.42 Å) [distorted RbBr₁₂ icosahedron]", "Rb2": "10 Br (1 at 3.25, 3 at 3.61 and 6 at 3.88 Å)", "Ag": "6 Br at 2.81 Å [AgBr₆ octahedron, angles 83 to 97°]", "Mn": "4 Br (1 at 2.44 and 3 at 2.51 Å) [MnBr₄ tetrahedron, angles 101 to 117°]", "Br1": "1 Mn at 2.44 Å and 4 Rb (1 at 3.25 and 3 at 4.42 Å)", "Br2": "1 Mn at 2.51 Å, 1 Ag at 2.81 Å (Mn–Br–Ag 166°) and 4 Rb (1 at 3.61, 1 at 3.69 and 2 at 3.88 Å)"}, "shortest_distances_of_other_pairs_Å": {"Rb–Mn": 3.96}, "lowest_mixture_of_other_formulas": [{"formula": "RbMnBr3", "space_group": "Pnma", "share_of_atoms": 0.714, "formation_energy_eV_per_atom": -1.585, "structure_is_by_analogy": true}, {"formula": "Rb2AgBr3", "space_group": "Pnma", "share_of_atoms": 0.214, "formation_energy_eV_per_atom": -1.481, "structure_is_from": "the Materials Project"}, {"formula": "AgBr", "space_group": "Fm-3m", "share_of_atoms": 0.071, "formation_energy_eV_per_atom": -0.436, "structure_is_from": "the Materials Project"}], "energy_above_that_mixture_meV_per_atom": 64}, "structure": {"cell": {"a": 7.588, "c": 9.651}, "sites": [["Rb", "1a", 0, 0, 0], ["Rb", "2d", "1/3", "2/3", 0.3959], ["Ag", "1b", 0, 0, 0.5], ["Mn", "2d", "1/3", "2/3", 0.8063], ["Br", "2d", "1/3", "2/3", 0.0587], ["Br", "6i", 0.1629, 0.8371, 0.6887]], "relaxed_in": "r²SCAN+U+rVV10 (U = 1.7 eV on Mn)", "before_relaxation": {"source": "a calculated one from the Alexandria database", "space_group": "P-3m1", "cell": {"a": 7.816, "c": 9.797}, "sites": [["Rb", "1a", 0, 0, 0], ["Rb", "2d", "1/3", "2/3", 0.3821], ["Ag", "1b", 0, 0, 0.5], ["Mn", "2d", "1/3", "2/3", 0.7932], ["Br", "2d", "1/3", "2/3", 0.0409], ["Br", "6i", 0.1649, 0.8351, 0.6858]]}}, "notes_on_the_results": {"notes": ["Through its 6 Br, Ag shares corners with 6 Mn. Through its 4 Br, Mn shares corners with 3 Ag. That count leaves out Rb.", "Occupations of the d shells' natural orbitals, out of 1 for each spin, with U = 1.7 eV on Mn: Mn, majority 1.00 × 2, 0.99 × 3 and minority 0.08 × 3, 0.04 × 2."]}, "run_times": {"relaxation_and_ground_state": ["The learned potential PET-OMat, first guess at the structure, which DFT may not use (14 atoms): 9 s on 4 vCPUs (AMD EPYC).", "r²SCAN+U+rVV10 single point, 7 runs (spin-polarised): from 17 s (14 atoms, 18 k-points) to 42 s (28 atoms, 9 k-points, light settings) on 4 vCPUs (Intel Xeon), summing to 3.4 min.", "r²SCAN+U+rVV10 single point, 8 runs (spin-polarised): from 16 s (28 atoms, 18 k-points, light settings) to 73 s (28 atoms, 72 k-points) on 16 vCPUs (Intel Xeon), summing to 3.8 min.", "r²SCAN+U+rVV10 relaxation (14 atoms, 18 k-points, spin-polarised, 7 steps): 36 s on 16 vCPUs (Intel Xeon).", "r²SCAN+U+rVV10 single point with band energies, 2 runs (28 atoms, 72 k-points, spin-polarised): 70 s (bands at 20 k-points) and 3.2 min (bands at 58 k-points) on 16 vCPUs (Intel Xeon).", "Together these used 2.6 vCPU-hours."]}}